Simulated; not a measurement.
{"formula": "RuIr5", "space_group": "P4/mmm", "property": "orbital make-up of the electronic states", "method": {"name": "r²SCAN, with Löwdin's projections of the states", "program": "our DFT code", "known_error": "In our tests on 61 crystals, our DFT code and VASP agreed within 0.05 eV on a centre and 1 point on a share nine times in ten, but another choice of orbitals often changes a share by 10 to 60% of itself, and typically moves a centre by 0.1 eV, or by 0.3 for an early metal's d and 0.7 for a metal's p."}, "notes": ["Our DFT code projects the states on free atoms' orbitals, made orthogonal by Löwdin's method, and our own script averages over energy, so counts and shares are approximate.", "A shell's centre is the mean energy of the middle 80% of its filled states, over all its element's atoms, and its marks are the means around their 10% and 90% points. Its count includes its share of the bonds, so a formally empty shell has one too.", "Energies are from the Fermi level, and states are counted down to −12 eV. A shell may have gaps between its marks, so its centre is a mean and needn't be a level. Weight in a distant band can pull a mark far out, and the centre too.", "Densities of states are of both spins, and are converged to about 5%, except beside narrow peaks and in dips. Those at the Fermi level are averaged over about 0.1 eV, so beside a steep edge they take in its tail.", "The rest of the states lies in shells that aren't named, such as most elements' outer s, or in no orbital, as between the atoms. Most metals' empty p shells aren't projected on, so their neighbours' counts and shares take in part of that weight.", "These states are calculated without spin–orbit coupling, which would split Ir 5d."], "values": {"filled_shells": {"Ru 4d": {"electrons_per_atom": 7.1, "centre_eV": -3.34, "lower_mark_eV": -6.3, "upper_mark_eV": -0.7}, "Ir 5d": {"electrons_per_atom": 7.8, "centre_eV": -3.97, "lower_mark_eV": -7.0, "upper_mark_eV": -1.0}}, "states_at_the_fermi_level_per_eV_per_atom": 0.87, "mean_states_per_eV_per_atom_in_ranges_from_the_fermi_level": {"−1.5 to 0 eV": 0.91, "−0.3 to 0 eV": 0.82, "0 to 0.3 eV": 0.9, "0 to 1.5 eV": 1.11}, "shares_at_the_fermi_level_percent": {"Ir 5d": 76, "Ru 4d": 19, "the rest": 5}, "states_at_the_fermi_level_per_eV_per_atom_of_its_element": {"Ru 4d": 0.97, "Ir 5d": 0.79}}, "structure": {"cell": {"a": 2.709, "c": 11.511}, "sites": [["Ru", "1a", 0, 0, 0], ["Ir", "1d", 0.5, 0.5, 0.5], ["Ir", "2g", 0, 0, 0.3332], ["Ir", "2h", 0.5, 0.5, 0.164]], "relaxed_in": "r²SCAN", "starting_structure": "a calculated one from the Alexandria database"}, "ground_state": {"method": "r²SCAN", "program": "our DFT code", "energy_above_hull_meV_per_atom": 14, "magnetic_order": "none"}, "notes_on_the_results": {"notes": ["Within 1.5 eV of the Fermi level the density of states, per eV and atom and averaged over about 0.1 eV, is highest (1.45) at +1.00 eV. Within 1.5 eV of the Fermi level it is lowest (0.76) at the upper end of that range.", "The remaining notes are on the crystal's structure and ground state.", "The crystal lies 14 meV per atom above another structure of this formula, one from Alexandria in space group Cmmm."]}, "run_times": {"this_property": ["Our DFT code, r²SCAN single point with density of states (6 atoms, 507 k-points, 3,456-point k-mesh for the density of states): 37 s on 4 vCPUs (AMD EPYC)."]}}